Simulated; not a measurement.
{"formula": "Hf3TiC2Se2", "space_group": "P3m1", "property": "Bader charges", "method": {"name": "r²SCAN, with Bader's analysis of the density", "program": "our DFT code", "known_error": "In our tests on over 100 crystals, our DFT code's and VASP's mean charges of an element differed by 0.01 e in the median, and by about 0.3 e at most, in perchlorates, where our DFT code's match a calculation with all the electrons."}, "notes": ["Sites are numbered by element in the order of the structure's list, and are given only where an element's atoms differ by 0.05 e or more.", "A Bader charge is not an oxidation state: in a salt it's usually smaller, and in an alloy it also counts how the atoms share the space.", "Our own script averages the atoms' charges, and gives any maximum of the density on a bond between two like atoms of a non-metal or metalloid to those atoms.", "Electrons between the atoms, as in an electride, count as an atom's unless the density has a maximum there.", "The values leave out spin–orbit coupling."], "values": {"mean_charges_e": {"Hf": 1.82, "Ti": 1.58, "C": -2.23, "Se": -1.29}, "charges_of_unlike_sites_e": {"C1": -2.29, "C2": -2.18}, "mean_basin_volumes_Å3": {"Hf": 12.5, "Ti": 9.5, "C": 14.6, "Se": 23.0}}, "structure": {"cell": {"a": 3.402, "c": 12.196}, "sites": [["Hf", "1a", 0, 0, 0], ["Hf", "1a", 0, 0, 0.3182], ["Hf", "1b", "1/3", "2/3", 0.5132], ["Ti", "1b", "1/3", "2/3", 0.8182], ["C", "1c", "2/3", "1/3", 0.4153], ["C", "1c", "2/3", "1/3", 0.9049], ["Se", "1a", 0, 0, 0.6704], ["Se", "1b", "1/3", "2/3", 0.1599]], "relaxed_in": "r²SCAN", "starting_structure": "a calculated one from the Open Quantum Materials Database"}, "ground_state": {"method": "r²SCAN", "program": "our DFT code", "energy_above_hull_meV_per_atom": 8, "magnetic_order": "none"}, "run_times": {"this_property": ["Our DFT code, r²SCAN single point with Bader charges (8 atoms, 900 k-points): 47 s on 4 vCPUs (AMD EPYC)."]}}